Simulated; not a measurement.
{"formula": "AgCrO3F", "space_group": "C2/m", "property": "large polarons", "method": {"name": "r²SCAN, by Fröhlich's model and Feynman's solution of it, from the band masses, the Born charges and the vibrations at Γ", "program": "dft", "known_error": "In our tests on six simple semiconductors and halides, the electrons' coupling lay within 20% of the value that follows from measurements in five (listed by Devreese, arXiv:cond-mat/0004497) and was half of it in CuCl (whose measured phonon we took from memory), and holes, edges of d or f bands and compounds of Pb, Bi or Po weren't tested."}, "notes": ["Masses are in electron masses, at the polar phonons' energy from each band edge, and α is the Fröhlich coupling. The model leaves out short-range forces, which can trap a carrier whatever its α.", "Here k is in the reciprocal vectors of the cell that is given.", "The remaining notes are on the crystal's structure and ground state.", "The gap in r²SCAN is typically 20 to 30% too narrow, by our tests."], "caution": "Some of these results are doubtful; see the notes after them.", "values": {"electron_frohlich_coupling": null, "electron_polaron_binding_meV": null, "electron_polaron_mass_m_e": null, "hole_frohlich_coupling": 5.08, "hole_polaron_binding_meV": 127, "hole_polaron_mass_m_e": null, "mean_longitudinal_polar_phonon_meV": 22}, "structure": {"cell": {"a": 9.501, "b": 7.634, "c": 4.923, "beta": 98.61}, "sites": [["Ag", "4g", 0, 0.2331, 0], ["Cr", "4i", 0.2873, 0, 0.39], ["O", "4i", 0.1197, 0, 0.2633], ["O", "8j", 0.1378, 0.3269, 0.7064], ["F", "4i", 0.3155, 0, 0.7504]], "relaxed_in": "r²SCAN", "starting_structure": "a calculated one from the Open Quantum Materials Database"}, "ground_state": {"method": "r²SCAN", "program": "dft", "energy_above_hull_meV_per_atom": 18, "magnetic_order": "none"}, "notes_on_the_results": {"notes": ["ε∞ is 4.11 and ε₀ is 6.93, and 1/ε∞ − 1/ε₀, as a mean over directions, is 0.0969. The longitudinal polar modes that screen most lie between 8 and 124 meV. One mean stands for them only roughly.", "Electrons, at the zone-boundary point k = (0, 0, 0.5): the conductivity mass is 2.7, and α uses ⟨√m⟩² = 2.8. Summed over the polar modes, α is 4.59, and with a mean phonon of 22 meV the length √(ħ/2mω) is 7.8 Å. The polaron is bound by 109 meV, and its mass is 9.5. None of these numbers for the electrons counts as a value, since in r²SCAN another valley at a point near k = (0.8, 0.01, −0.47), or a flat stretch of the band, lies within 0.05 eV of their edge, and the model leaves that out.", "Holes, at a point near k = (0.83, 0, 0.18): the conductivity mass is 3.1, and α uses ⟨√m⟩² = 3.7. Summed over the polar modes, α is 5.08, and with a mean phonon of 23 meV the length √(ħ/2mω) is 6.7 Å. The polaron is bound by 127 meV, and its mass is 27. With the band's anisotropy, the coupling is taken to add to the polaron's mass as α = 6.33 would in a round band. By direction and band, the masses run from about 1.7 to 13 or more, so one mass stands for them only roughly. The polaron's mass counts as no value, since at so strong a coupling it rises steeply with any error in α, and the carrier may trap itself.", "The remaining notes are on the crystal's structure and ground state.", "The crystal's relaxation moved far from the starting structure."]}, "run_times": {"this_property": ["r²SCAN DFPT Γ-point phonons, permittivity and Born charges with their ground state (12 atoms, 90 k-points, further k-points of its own for the field's response): 44 s on 16 vCPUs (Intel Xeon).", "r²SCAN DFPT Γ-point phonons with their ground state (12 atoms, 360 k-points): 2.1 min on 16 vCPUs (Intel Xeon).", "r²SCAN single point with band energies, 2 runs (12 atoms, 54 k-points): 9 s (bands at 105 k-points) and 11 s (bands at 197 k-points) on 16 vCPUs (Intel Xeon).", "r²SCAN single point with band energies, 4 runs (12 atoms, 54 k-points): from 9 s (bands at 1 k-point) to 12 s (bands at 51 k-points) on 4 vCPUs (Intel Xeon), summing to 42 s.", "Together these used 53 vCPU-minutes."]}}